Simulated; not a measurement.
{"material": "amorphous Zr₅₈La₂₅Hf₁₇ oxide", "family": "amorphous high-κ oxides", "design": {"base": "Zr", "second": "Hf", "second_percent": 17, "third": "La", "third_percent": 25, "fourth": null, "fourth_percent": 0, "nitrogen": 0}, "nominal_atomic_percent": {"Hf": 5.91, "La": 8.7, "O": 65.22, "Zr": 20.17}, "method": "One cell of this glass, which learned potentials quenched from the melt and DFT then relaxed. One cell's values scatter about the glass's. Springs kept the hot anions from pairing. So fast a quench leaves more disorder than a real glass has, and the composition may really crystallise or unmix. VASP then calculated the cells in r²SCAN+rVV10 at one k-point, without spin. A cell counts as relaxed if no force is over 0.15 eV/Å. A learned potential proposes how the ions follow a strain or a field, and directions in which it slides are pinned. That can leave one cell's modulus a fifth too high. The moduli are Voigt's averages, an upper bound. Neighbours are counted within 1.32 times the cation's usual distance to its three nearest anions, and their means are over the cations. The mean bond length averages each kind of bond's median. The formation energy is from the elements' crystals and molecules, whose runs had their own cutoff and k-meshes, with no correction. The electrons' responses are plain r²SCAN's. The spectrum is of independent electrons on a finer mesh, with the empty bands raised by HSE06's shift. Tauc's line is fitted where α is 30,000 to 200,000 per cm, and no gap is given where it ends well below the cells' lowest transitions. The index is at 633 nm, from ε∞ in a finite field, with that spectrum's dispersion.", "check_against_measurements": {"summary": "Against measurements on dense films and bulk glasses of oxides and oxynitrides, this method's mean error, and its root-mean-square error in a change, were: density 1% low and 5% (45 cases); Young's modulus 18% low and 21% (29 cases); index 1% high and 3% (34 cases); dielectric constant κ 3% low and 37% (76 cases); Tauc gap 13% low and 23% (31 cases, and 1 with no value). Over amorphous materials of all sorts, they were 1% high and 2% for 50 bond lengths, and 1% high and 13% for 53 coordination numbers. No formation energy or thermal conductivity was compared.", "properties": {"density": {"bar": "met", "least_change_taken_as_resolved": "12%"}, "Young's modulus": {"bar": "missed, with an error in a change of 21% (23% among films), against a bar of 11% and 64% for predicting no change", "least_change_taken_as_resolved": "26%"}, "refractive index": {"bar": "missed, with an error in a change of 4.1% among films, against a bar of 3.5% and 19% for predicting no change", "least_change_taken_as_resolved": "7%"}, "dielectric constant κ": {"bar": "missed, with an error in a change of 37% (45% among films), against a bar of 15% and 90% for predicting no change", "least_change_taken_as_resolved": "57%"}, "Tauc gap": {"bar": "missed, with an error in a change of 23%, against a bar of 9% and 39% for predicting no change", "least_change_taken_as_resolved": "26%"}, "mean bond length": {"bar": "missed, with an error in a change of 2.7% among films, against a bar of 2% and 22% for predicting no change", "least_change_taken_as_resolved": "4%"}, "mean coordination number": {"bar": "missed, with an error in a change of 13% (15% among films), against a bar of 10% and 69% for predicting no change", "least_change_taken_as_resolved": "17%"}}}, "known_limit": "In the comparison with measurements, five of nine films with much La or Zr had a calculated κ of 1.6 to 1.8 times the measured one, though two of LaLuO₃ had a third too little. So a rise in κ that comes from adding either may not be real.", "atoms_in_the_cell": {"Hf": 6, "La": 10, "O": 67, "Zr": 20}, "density_g_per_cm3": 6.013, "youngs_modulus_gpa": 104.35, "mean_coordination": 6.194, "mean_bond_length_angstrom": 2.215, "formation_energy_ev_per_atom": -3.687, "static_dielectric_constant": 20.808, "refractive_index": 2.081, "tauc_gap_ev": 5.178, "bulk_modulus_gpa": 107.487, "shear_modulus_gpa": 38.989, "electronic_dielectric_constant": 4.192, "hse06_gap_between_levels_at_gamma_ev": 5.0, "failures": [], "structure_from_the_learned_potential": {"cubic_cell_side_angstrom": 11.398, "positions_angstrom": {"Hf": [[4.684, 2.804, 2.559], [9.81, 10.816, 4.086], [9.362, 4.137, 5.719], [7.196, 10.141, 10.079], [1.752, 1.291, 9.895], [6.66, 0.046, 5.127]], "La": [[2.459, 5.458, 3.845], [11.135, 3.867, 9.142], [8.322, 1.508, 8.199], [8.938, 8.666, 1.386], [1.168, 10.773, 1.537], [7.312, 3.936, 11.227], [9.72, 1.342, 0.661], [2.366, 6.93, 7.789], [3.585, 4.764, 10.679], [0.754, 7.186, 0.089]], "O": [[1.942, 11.224, 6.019], [3.524, 7.297, 10.042], [6.737, 1.578, 6.431], [5.568, 9.98, 2.236], [1.314, 7.547, 4.091], [10.241, 10.775, 2.146], [8.299, 5.962, 8.325], [7.447, 4.22, 6.309], [5.36, 7.41, 8.225], [0.322, 7.493, 6.703], [4.115, 9.872, 8.216], [1.696, 3.063, 10.883], [7.529, 2.026, 1.188], [6.012, 5.525, 9.848], [1.349, 8.555, 9.476], [9.172, 8.062, 6.375], [5.748, 1.515, 3.862], [2.816, 9.863, 3.199], [5.279, 4.277, 3.967], [10.949, 0.939, 4.493], [10.624, 5.024, 7.069], [2.646, 8.901, 0.68], [7.132, 7.398, 2.924], [0.005, 0.525, 10.477], [1.303, 2.913, 5.718], [2.796, 3.165, 2.688], [5.145, 4.308, 1.321], [9.423, 6.096, 4.585], [5.217, 3.035, 10.456], [5.18, 9.589, 10.602], [8.6, 11.144, 5.892], [6.732, 9.345, 5.221], [7.874, 11.335, 3.446], [9.07, 2.801, 9.921], [0.022, 9.667, 4.85], [2.687, 5.298, 6.079], [2.96, 0.073, 11.079], [4.968, 4.287, 7.241], [11.097, 9.356, 0.037], [6.343, 6.897, 6.004], [0.358, 4.707, 3.051], [2.252, 4.72, 8.684], [6.475, 0.626, 9.656], [4.874, 1.258, 1.24], [10.288, 6.824, 1.642], [1.166, 2.177, 8.147], [7.035, 9.651, 7.993], [8.946, 10.897, 9.366], [7.803, 10.771, 0.553], [10.017, 8.651, 8.801], [9.944, 2.485, 6.816], [10.719, 11.067, 7.553], [2.025, 5.336, 0.919], [10.393, 3.785, 0.928], [4.243, 7.018, 3.25], [3.624, 1.495, 8.883], [7.738, 5.123, 1.787], [9.314, 8.744, 3.824], [3.96, 2.093, 6.237], [0.56, 1.552, 1.576], [5.194, 7.057, 0.897], [11.171, 6.108, 9.576], [3.418, 8.39, 6.063], [1.838, 10.89, 8.808], [9.29, 3.534, 3.881], [7.514, 8.235, 10.724], [4.896, 10.841, 5.994]], "Zr": [[9.743, 4.975, 2.505], [3.474, 0.193, 7.248], [4.825, 1.178, 10.538], [5.365, 8.849, 6.753], [3.109, 9.527, 10.031], [0.245, 1.309, 6.268], [4.173, 8.653, 2.031], [7.754, 7.65, 4.761], [5.869, 5.869, 2.483], [6.621, 0.309, 1.915], [1.036, 3.498, 1.512], [10.092, 6.788, 7.995], [6.431, 5.693, 7.703], [10.881, 7.648, 4.879], [5.627, 7.467, 10.35], [11.31, 10.102, 9.433], [5.674, 3.144, 5.732], [9.009, 9.822, 7.41], [2.664, 3.541, 7.034], [2.081, 9.398, 4.936]]}}, "structure_relaxed_by_dft": {"cubic_cell_side_angstrom": 11.394, "positions_angstrom": {"Hf": [[4.665, 2.794, 2.574], [9.799, 10.816, 4.092], [9.354, 4.149, 5.72], [7.189, 10.146, 10.084], [1.753, 1.303, 9.903], [6.656, 0.04, 5.128]], "La": [[2.455, 5.442, 3.852], [11.112, 3.847, 9.148], [8.365, 1.475, 8.172], [8.947, 8.67, 1.385], [1.182, 10.76, 1.584], [7.31, 3.928, 11.209], [9.722, 1.31, 0.644], [2.384, 6.932, 7.789], [3.587, 4.79, 10.704], [0.759, 7.199, 0.087]], "O": [[1.942, 11.215, 6.012], [3.519, 7.302, 10.048], [6.736, 1.553, 6.448], [5.573, 9.983, 2.24], [1.322, 7.543, 4.084], [10.235, 10.772, 2.148], [8.294, 5.956, 8.306], [7.441, 4.2, 6.316], [5.362, 7.409, 8.228], [0.33, 7.495, 6.692], [4.112, 9.87, 8.228], [1.669, 3.086, 10.867], [7.531, 2.016, 1.167], [6.006, 5.519, 9.84], [1.348, 8.563, 9.468], [9.172, 8.04, 6.368], [5.745, 1.515, 3.874], [2.832, 9.856, 3.204], [5.252, 4.27, 3.97], [10.948, 0.942, 4.485], [10.634, 5.034, 7.056], [2.634, 8.904, 0.685], [7.12, 7.387, 2.927], [11.358, 0.584, 10.418], [1.349, 2.898, 5.702], [2.778, 3.175, 2.67], [5.144, 4.283, 1.328], [9.415, 6.085, 4.575], [5.195, 3.037, 10.463], [5.179, 9.582, 10.606], [8.596, 11.127, 5.881], [6.73, 9.342, 5.222], [7.875, 11.346, 3.448], [9.049, 2.812, 9.892], [0.027, 9.666, 4.816], [2.684, 5.292, 6.085], [2.95, 0.076, 11.082], [4.963, 4.271, 7.24], [11.088, 9.376, 0.032], [6.326, 6.894, 5.997], [0.343, 4.689, 3.068], [2.285, 4.745, 8.698], [6.493, 0.636, 9.655], [4.876, 1.267, 1.244], [10.312, 6.839, 1.673], [1.188, 2.191, 8.138], [7.03, 9.66, 7.996], [8.952, 10.857, 9.369], [7.806, 10.763, 0.555], [10.041, 8.654, 8.768], [9.962, 2.499, 6.802], [10.693, 11.087, 7.543], [2.007, 5.353, 0.947], [10.371, 3.773, 0.932], [4.232, 7.008, 3.236], [3.627, 1.493, 8.89], [7.737, 5.126, 1.769], [9.294, 8.751, 3.83], [3.97, 2.077, 6.249], [0.587, 1.537, 1.537], [5.194, 7.039, 0.889], [11.14, 6.091, 9.601], [3.428, 8.384, 6.067], [1.828, 10.904, 8.812], [9.263, 3.532, 3.884], [7.518, 8.235, 10.715], [4.896, 10.836, 6.0]], "Zr": [[9.728, 4.972, 2.512], [3.471, 0.196, 7.246], [4.83, 1.177, 10.533], [5.364, 8.849, 6.753], [3.101, 9.531, 10.029], [0.269, 1.314, 6.255], [4.181, 8.645, 2.023], [7.744, 7.646, 4.764], [5.862, 5.855, 2.48], [6.625, 0.318, 1.921], [1.018, 3.503, 1.51], [10.094, 6.779, 8.001], [6.413, 5.686, 7.696], [10.876, 7.649, 4.866], [5.635, 7.466, 10.34], [11.293, 10.124, 9.43], [5.683, 3.123, 5.729], [8.999, 9.802, 7.401], [2.685, 3.546, 7.054], [2.086, 9.381, 4.938]]}}, "run_times": ["melt and quench on the learned potential PET-MAD-S 1.6 (with VASP's single points, to correct its pressure), 6 runs (98 to 103 atoms): 5,036 to 7,458 s each on 4 vCPUs (AMD EPYC, Intel Xeon).", "r²SCAN+rVV10 relaxation in VASP, 6 runs (98 to 103 atoms): 370 to 1,302 s each on 16 vCPUs (AMD EPYC, Intel Xeon).", "r²SCAN response to a field in VASP, 4 runs (98 to 103 atoms): 2,287 to 4,194 s each on 16 vCPUs (AMD EPYC, Intel Xeon).", "r²SCAN+rVV10 force constants in VASP, 4 runs (98 to 103 atoms): 674 to 1,115 s each on 16 vCPUs (AMD EPYC, Intel Xeon).", "r²SCAN+rVV10 elastic constants in VASP, 6 runs (98 to 103 atoms): 945 to 2,199 s each on 16 vCPUs (AMD EPYC, Intel Xeon).", "HSE06 levels in VASP, 4 runs (98 to 103 atoms): 312 to 545 s each on 16 vCPUs (AMD EPYC).", "r²SCAN optical spectrum in VASP, 4 runs (98 to 103 atoms): 688 to 1,455 s each on 16 vCPUs (AMD EPYC, Intel Xeon)."]}